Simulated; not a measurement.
{"formula": "Sr16V12O39", "space_group": "P1", "property": "Bader charges", "method": {"name": "r²SCAN+U (U = 1 eV on V), with Bader's analysis of the density", "program": "our DFT code", "known_error": "In our tests on over 100 crystals, our DFT code's and VASP's mean charges of an element differed by 0.01 e in the median, and by about 0.3 e at most, in perchlorates, where our DFT code's match a calculation with all the electrons."}, "notes": ["Sites are numbered by element in the order of the structure's list, and are given only where an element's atoms differ by 0.05 e or more.", "A Bader charge is not an oxidation state: in a salt it's usually smaller, and in an alloy it also counts how the atoms share the space.", "Our own script averages the atoms' charges, and gives any maximum of the density on a bond between two like atoms of a non-metal or metalloid to those atoms.", "The remaining notes are on the crystal's structure and ground state.", "In our tests on oxides, the gap in r²SCAN with a U missed measured ones by 0.5 eV on average, and was about as often too wide as too narrow.", "r²SCAN+U can choose the wrong magnetic order, or give one to a crystal that really has none."], "caution": "The crystal's structure or ground state is in some doubt; see the notes after the results.", "values": {"mean_charges_e": {"Sr": 1.61, "V": 2.14, "O": -1.32}, "charges_of_unlike_sites_e": {"V1": 2.01, "V2": 2.19, "V3": 2.15, "V4": 2.16, "V5": 2.18, "V6": 2.17, "V7": 2.09, "V8": 2.14, "V9": 2.01, "V10": 2.17, "V11": 2.18, "V12": 2.18, "O1": -1.31, "O2": -1.43, "O3": -1.29, "O4": -1.3, "O5": -1.29, "O6": -1.28, "O7": -1.32, "O8": -1.4, "O9": -1.31, "O10": -1.3, "O11": -1.32, "O12": -1.41, "O13": -1.3, "O14": -1.3, "O15": -1.31, "O16": -1.33, "O17": -1.3, "O18": -1.42, "O19": -1.29, "O20": -1.31, "O21": -1.28, "O22": -1.31, "O23": -1.29, "O24": -1.29, "O25": -1.24, "O26": -1.32, "O27": -1.4, "O28": -1.31, "O29": -1.3, "O30": -1.28, "O31": -1.39, "O32": -1.3, "O33": -1.28, "O34": -1.31, "O35": -1.27, "O36": -1.29, "O37": -1.38, "O38": -1.31, "O39": -1.3}, "mean_basin_volumes_Å3": {"Sr": 15.7, "V": 7.0, "O": 12.8}}, "structure": {"cell": {"a": 7.715, "b": 8.628, "c": 14.308, "alpha": 79.55, "beta": 82.26, "gamma": 63.45}, "sites": [["Sr", "1a", 0, 0, 0], ["Sr", "1a", 0.0267, 0.0703, 0.7332], ["Sr", "1a", 0.1624, 0.3757, 0.5448], ["Sr", "1a", 0.1919, 0.4439, 0.2741], ["Sr", "1a", 0.2314, 0.5111, 0.0004], ["Sr", "1a", 0.2685, 0.5757, 0.7341], ["Sr", "1a", 0.4168, 0.8659, 0.5442], ["Sr", "1a", 0.4492, 0.9307, 0.2742], ["Sr", "1a", 0.4827, -0.0001, 0.0004], ["Sr", "1a", 0.5184, 0.0698, 0.7367], ["Sr", "1a", 0.6731, 0.3748, 0.5445], ["Sr", "1a", 0.71, 0.4439, 0.2741], ["Sr", "1a", 0.7397, 0.5116, 0.0005], ["Sr", "1a", 0.7703, 0.5779, 0.7343], ["Sr", "1a", 0.928, 0.8664, 0.5438], ["Sr", "1a", 0.9658, 0.9308, 0.2741], ["V", "1a", 0.0611, 0.1544, 0.4134], ["V", "1a", 0.097, 0.22, 0.1373], ["V", "1a", 0.1298, 0.2915, 0.8611], ["V", "1a", 0.3122, 0.6506, 0.4157], ["V", "1a", 0.346, 0.7203, 0.1405], ["V", "1a", 0.383, 0.7863, 0.8598], ["V", "1a", 0.5601, 0.1471, 0.4307], ["V", "1a", 0.5984, 0.2239, 0.1245], ["V", "1a", 0.6309, 0.2933, 0.857], ["V", "1a", 0.8106, 0.6526, 0.418], ["V", "1a", 0.8472, 0.7186, 0.1398], ["V", "1a", 0.879, 0.797, 0.8573], ["O", "1a", -0.0007, 0.5501, 0.868], ["O", "1a", 0.0451, 0.1159, 0.5542], ["O", "1a", 0.0535, 0.6539, 0.4142], ["O", "1a", 0.0801, 0.1871, 0.2711], ["O", "1a", 0.1044, 0.7167, 0.141], ["O", "1a", 0.1123, 0.2557, 0.0044], ["O", "1a", 0.1295, 0.7913, 0.8624], ["O", "1a", 0.1458, 0.3294, 0.7214], ["O", "1a", 0.1877, 0.9004, 0.4138], ["O", "1a", 0.2231, 0.9684, 0.1365], ["O", "1a", 0.258, 0.034, 0.8648], ["O", "1a", 0.2905, 0.622, 0.5569], ["O", "1a", 0.3262, 0.6916, 0.2785], ["O", "1a", 0.3299, 0.1596, 0.4028], ["O", "1a", 0.3507, 0.2202, 0.1391], ["O", "1a", 0.3691, 0.7419, 0.0038], ["O", "1a", 0.3733, 0.2915, 0.8631], ["O", "1a", 0.3967, 0.831, 0.7178], ["O", "1a", 0.4321, 0.4102, 0.4164], ["O", "1a", 0.4785, 0.4471, 0.1573], ["O", "1a", 0.5017, 0.5504, 0.8588], ["O", "1a", 0.5412, 0.1203, 0.5601], ["O", "1a", 0.5685, 0.6537, 0.4144], ["O", "1a", 0.5913, 0.7168, 0.1407], ["O", "1a", 0.6124, 0.2593, 0.9981], ["O", "1a", 0.6306, 0.7915, 0.8629], ["O", "1a", 0.6498, 0.3245, 0.7199], ["O", "1a", 0.6847, 0.9085, 0.4107], ["O", "1a", 0.7099, 0.9852, 0.1552], ["O", "1a", 0.7605, 0.0311, 0.8622], ["O", "1a", 0.794, 0.6177, 0.5569], ["O", "1a", 0.792, 0.1596, 0.403], ["O", "1a", 0.8301, 0.686, 0.2725], ["O", "1a", 0.8424, 0.2201, 0.1392], ["O", "1a", 0.8538, 0.7704, 0.0108], ["O", "1a", 0.8863, 0.2916, 0.8631], ["O", "1a", 0.8994, 0.8242, 0.7195], ["O", "1a", 0.9378, 0.4009, 0.4136], ["O", "1a", 0.9699, 0.4744, 0.1373]], "relaxed_in": "r²SCAN+U (U = 1 eV on V)", "starting_structure": "a calculated one from the Materials Project"}, "ground_state": {"method": "r²SCAN+U", "program": "our DFT code", "energy_above_hull_meV_per_atom": 0, "magnetic_order": "ferrimagnetic", "kind_of_order_is_decided_in_this_method": false}, "notes_on_the_results": {"notes": ["The remaining notes are on the crystal's structure and ground state.", "The magnetic order is undecided, since the lowest states are too close to rank with confidence."]}, "run_times": {"this_property": ["Our DFT code, r²SCAN+U single point with Bader charges (67 atoms, 140 k-points, spin-polarised): 30 min on 32 vCPUs (AMD EPYC)."]}}